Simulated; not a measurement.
{"formula": "EuZn2Ge2", "space_group": "I4/mmm", "property": "plasma frequency and Fermi velocity", "method": {"name": "r²SCAN", "program": "The DFT code and BoltzTraP2 26.3.1", "known_error": "In our tests on 28 metals, its plasma frequencies missed the measured ones by 13% in the median and were mostly too high, most of all in the magnets Fe and FeSn, at 1.7 and 2.6 times the measured."}, "notes": ["BoltzTraP2 interpolated the bands from 3434 irreducible k-points. The sums over the Fermi surface are at 300 K, without spin–orbit coupling. The plasma frequency is Drude's, unscreened. All electrons are taken to have one mean free path λ, which isn't calculated. Correlations that make electrons heavier are left out.", "These are the figures of the magnetic order that is given, and can change much with that order.", "The remaining notes are on the crystal's structure and ground state.", "A real form can lie above another if it is made at high pressure or temperature. DFT can also misrank two forms, as r²SCAN puts rutile above anatase, and hcp Co above bcc.", "r²SCAN puts Eu's filled 4f levels too high, which narrows the gap of a compound of divalent Eu or closes it, and its volume can be 5% too small.", "r²SCAN can choose the wrong magnetic order in a metal."], "caution": "The crystal's structure or ground state is in some doubt; see the notes after the results.", "structure": {"cell": {"a": 4.302, "c": 10.554}, "sites": [["Eu", "2a", 0, 0, 0], ["Zn", "4d", 0, 0.5, 0.25], ["Ge", "4e", 0, 0, 0.3812]], "relaxed_in": "r²SCAN", "starting_structure": "a calculated one from the Materials Project"}, "values": {"plasma_frequency_eV": 3.55, "rms_fermi_velocity_1e5_m_per_s": 5.6, "resistivity_times_mean_free_path_1e-16_ohm_m2": 24.8, "lowest_plasma_frequency_eV": 3.41, "highest_plasma_frequency_eV": 3.61, "resistivity_times_mean_free_path_along_best_axis_1e-16_ohm_m2": 23.6, "resistivity_times_mean_free_path_along_worst_axis_1e-16_ohm_m2": 25.4, "spin_polarisation_of_current_percent": 3}, "ground_state": {"method": "r²SCAN", "program": "dft", "energy_above_hull_meV_per_atom": 6, "magnetic_order": "ferromagnetic"}, "notes_on_the_results": {"notes": ["The plasma frequency is 3.61 eV in the ab plane and 3.41 along c, with a root mean square of 3.55.", "The resistivity times λ is 25.4 × 10⁻¹⁶ Ω m² in the ab plane and 23.6 along c, with a harmonic mean of 24.8.", "The mean plasma frequency is 2.54 eV for the majority spin and 2.47 eV for the minority spin, which add in squares. In these sums the two spins have 0.22 and 0.08 states per eV and atom, with root-mean-square velocities of 4.68 and 7.56 × 10⁵ m/s. With one relaxation time, the current's spin polarisation is 3%, in favour of the majority spin.", "The remaining notes are on the crystal's structure and ground state.", "The crystal lies 6 meV per atom above another structure of this formula, one from the Materials Project in space group P4/nmm."]}, "run_times": {"this_property": ["r²SCAN single point with band energies (5 atoms, 864 k-points, bands at 89 k-points, spin-polarised): 25 s on 4 vCPUs (AMD EPYC).", "r²SCAN single point with band energies, 10 runs (5 atoms, 864 k-points, spin-polarised): from 13 s (bands at 320 k-points) to 41 s (bands at 1,144 k-points) on 16 vCPUs (AMD EPYC), summing to 3.8 min.", "BoltzTraP2, band interpolation and Boltzmann transport, 4 runs (5 atoms): from 17 s (8 bands, 89 irreducible k-points) to 30 s (9 bands, 1,224 irreducible k-points) on 4 vCPUs (Intel Xeon), summing to 87 s.", "BoltzTraP2, band interpolation and Boltzmann transport (5 atoms, 9 bands, 3,434 irreducible k-points): 71 s on 32 vCPUs (Intel Xeon).", "Together these used 1.8 vCPU-hours."]}}